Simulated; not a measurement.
{"formula": "CaZrGeO5", "space_group": "P-1", "property": "point defect", "of": {"defect": "Ge vacancy"}, "method": {"name": "r²SCAN supercell at one k-point, searched from several starting structures in PBEsol, corrected for its size, and set against HSE06's band edges", "program": "VASP 6.6.1, with our DFT code for the band edges and the permittivity, and pydefect 0.10.1 for the correction", "known_error": "This sort of defect wasn't checked systematically, but donors' levels deeper than 0.1 eV were 0.4 eV from measured ones on average, and anion vacancies' 0.6 eV; formation energies were 0.5 eV off for Schottky and Frenkel pairs, nearly all in halides, and a like calculation of neutral oxygen vacancies was 0.8 eV off."}, "notes": ["Charges from +4 to −4 were calculated, in a supercell of 80 atoms whose images lie 10.5 Å apart. There, at one mean-value k-point, away from Γ, VASP relaxed 75 defect structures with PBEsol, and then, with r²SCAN, the best at each charge that the defect held. A relaxation stops, often at its first step in the second functional, once it is predicted to gain under 4 meV more in the first or 8 meV in the second, and that gain is counted. One that runs out of steps may have up to 50 meV left. The size correction (after Kumagai and Oba) uses a static permittivity of 13 to 20 by axis.", "Only the nearest neighbours are listed, so longer bonds may be left out.", "The remaining notes are on the crystal's structure and ground state.", "The gap in r²SCAN is typically 20 to 30% too narrow, by our tests."], "caution": "Some of these results are doubtful; see the notes after them.", "values": {"stable_charges": null, "transition_levels": null, "formation_energy_with_fermi_level_at_valence_band_top_eV": null, "formation_energy_with_fermi_level_in_mid_gap_eV": null}, "structure": {"cell": {"a": 5.579, "b": 5.79, "c": 7.469, "alpha": 104.42, "beta": 101.78, "gamma": 107.29}, "sites": [["Ca", "2i", 0.3462, 0.6811, 0.2052], ["Zr", "1a", 0, 0, 0], ["Zr", "1b", 0, 0, 0.5], ["Ge", "2i", 0.3148, 0.6747, 0.7508], ["O", "2i", 0.0734, 0.6627, 0.8728], ["O", "2i", 0.1028, 0.9303, 0.2509], ["O", "2i", 0.2829, 0.3748, 0.6045], ["O", "2i", 0.3112, 0.891, 0.6251], ["O", "2i", 0.3975, 0.2459, 0.0567]], "relaxed_in": "r²SCAN", "starting_structure": "a calculated one from the Materials Project"}, "ground_state": {"method": "r²SCAN", "program": "our DFT code", "energy_above_hull_meV_per_atom": 10, "magnetic_order": "none"}, "notes_on_the_results": {"notes": ["The band edges are HSE06's, by our DFT code, 5.7 eV apart. Aligned by the mean electrostatic potential, HSE06's valence-band top lies 0.77 eV below r²SCAN's, and its conduction-band bottom 0.36 eV above r²SCAN's, whose gap is 4.54 eV with the supercell's settings. Unless it is said below, a deep level stays put while those edges move, so its depth changes by that edge's shift.", "The defect's levels aren't settled, since at a charge of +4 a run didn't finish or didn't settle.", "The study goes on without counting those runs of the defect, so none of the numbers below is settled. As the Fermi level rises through the gap, the defect's charge goes from +4 to +3, then +2, then +1, then 0, then −3, then −4. (+4/+3) lies 0.80 eV above the valence-band top and 4.87 eV below the conduction-band bottom. (+3/+2) lies 1.20 eV above the valence-band top and 4.46 eV below the conduction-band bottom. (+2/+1) lies 1.65 eV above the valence-band top and 4.02 eV below the conduction-band bottom. (+1/0) lies 1.95 eV above the valence-band top and 3.72 eV below the conduction-band bottom. (0/−3) lies 2.34 eV above the valence-band top and 3.33 eV below the conduction-band bottom. It takes more than one electron at once (negative U), and there the charge −1 lies 0.15 eV higher and −2 lies 0.42 eV higher. (−3/−4) lies 2.73 eV above the valence-band top and 2.94 eV below the conduction-band bottom: its hole traps itself on a single O (one with 2 Ca and 1 Zr neighbours). That comes from the closed shell's own orbital, counted from the band edge, which avoids the self-interaction that spreads such a carrier. This level moves with that edge, so HSE06's shift is no part of its depth.", "At a charge of −4, one Ca atom nearby moves 1.5 Å towards the site, and then has 5 O at 2.19 to 2.53 Å. At a charge of 0, one O atom nearby moves 1.8 Å, into the empty site, and then has 2 O at 1.42 to 1.48 Å. At a charge of +1, with one unpaired electron and 78% of the atoms' spin on three O, one O atom nearby moves 1.8 Å, into the empty site, and then has 2 O at 1.35 to 1.44 Å. At a charge of +2, one O atom nearby moves 1.5 Å, into the empty site, and then has 2 O at 1.40 to 1.44 Å, while one other O atom moves 1.4 Å towards the site, and 4 atoms have between them formed 3 O–O bonds of 1.40 to 1.47 Å. At a charge of +3, with one unpaired electron and 96% of the atoms' spin on four O, one O atom nearby moves 1.9 Å, into the empty site, and then has 1 O at 1.30 Å, while one other O atom moves 1.6 Å, and 4 atoms have between them formed 2 O–O bonds of 1.31 Å. At a charge of −3 the defect has the trapped hole. 76% of its orbital is on one O, with 12% on another O nearby. The first O's bond to Zr, of 1.93 Å, lengthens by 0.20 Å, and its 2 bonds to Ca, of 2.30 Å, lengthen by between 0.13 and 0.20 Å.", "Formation energy, not settled: 4.16 eV with the Fermi level in mid-gap (0.14 eV at the valence-band top and −7.18 eV at the conduction-band bottom), under the conditions of growth that favour the defect most, with a chemical potential, counted from the element at 0 K, of −3.53 eV for Ge, in equilibrium with O₂ gas at 1000 K and 1 bar, solid CaGeO₃ from the Materials Project and solid Ca₂GeO₄ from the Materials Project. Under the conditions that favour it least, it costs 3.53 eV more. Where the energy is below zero, the defect would form until it had moved the Fermi level. These energies put the crystal 10 meV per atom above its competing phases of other formulas, which is within the functional's error, so it is taken as level with them, which narrows the chemical potentials' range or fixes them.", "At a charge of −3 the defect can capture an electron from the conduction-band bottom, which frees 2.94 eV. Its luminescence isn't settled, since its levels aren't, so these numbers are only for information. The atoms then move, by 3.1 amu^½ Å in mass-weighted distance, and give 1.44 eV to phonons, so the emission peaks at 1.50 eV. Of that relaxation, 0.39 eV is the correction for the cell's size, mostly for the ions' polarisation beyond it. The motion and its forces are only those within the cell. By the forces that set off that motion, the phonons' mean energy is 53 meV, and so the Huang–Rhys factor is 27. That makes the band 0.65 eV wide at half its height in the cold, and 0.74 eV at 300 K. The two states' parabolas cross 0.39 eV up, which is the classical barrier to capture without light. Any error in HSE06's gap passes into these energies.", "At a charge of +4 at least one starting structure didn't settle, or rearranged the whole cell, and is left out. At a charge of −2 or above, the vacancy's holes can bond the anions around it in many ways. So further starting structures brought those anions together, or moved one towards the empty site. The most promising new structures, if any, were also relaxed in r²SCAN, and count where it finds them clearly lower. A still lower one isn't ruled out."]}, "run_times": {"this_property": ["Our DFT code, r²SCAN single point (16 atoms, 48 k-points): 13 s on 4 vCPUs (AMD EPYC).", "Our DFT code, HSE06 single point with band energies (16 atoms, 36 k-points, bands at 2 k-points): 76 s on 16 vCPUs (AMD EPYC).", "Our DFT code, r²SCAN single point with band energies (16 atoms, 120 k-points, bands at 4 k-points): 9 s on 16 vCPUs (AMD EPYC).", "Our DFT code, r²SCAN DFPT Γ-point phonons, permittivity and Born charges with their ground state (16 atoms, 48 k-points, further k-points of its own for the field's response): 41 s on 16 vCPUs (AMD EPYC).", "pydefect, finite-size charge corrections, 77 runs: 2 to 5 s each on 4 vCPUs, summing to 3.6 min.", "Its runs, timed or not, include those on the perfect crystal, and any on an element, but not those behind its hull of competing phases."]}}